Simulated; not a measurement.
{"formula": "ErP", "space_group": "Fm-3m", "property": "dilute substitutional solute", "of": {"solute": "Si"}, "method": {"name": "r²SCAN supercell, relaxed in a fixed cell and corrected for its strain", "program": "our DFT code", "known_error": "In pure non-magnetic metals, plain r²SCAN missed 22 measured heats of solution by 0.13 eV on average and up to 0.5, 32 changes of volume by 0.6 Å³ and up to 3.8, with transition metals' the worst, and 18 bindings with a vacancy by 0.07 eV and up to 0.2, and all three heats at saturation were 0.3 to 0.7 eV too high; no compound was checked."}, "notes": ["One atom of Si took the place of one of P or Er in a supercell of 54 atoms that repeats every 11.9 Å, and the atoms were relaxed in the fixed cell. Each of two unlike sites was calculated.", "The remaining notes are on the crystal's structure and ground state.", "Er is calculated as trivalent, with its 4f electrons held in the core, so their moment and levels are left out. Its PAW file is pslibrary's, regenerated with an added f projector that was set by agreement with VASP."], "caution": "Some of these results are doubtful; see the notes after them.", "values": {"replaces": "P", "heat_of_solution_from_its_element_eV": -0.73, "chemical_potential_of_the_replaced_atom_for_that_heat_from_its_element_eV": -3.72, "heat_of_solution_at_saturation_eV": 1.05, "change_of_volume_Å3_per_solute_atom": 3.0, "strongest_binding_with_a_neighbouring_vacancy_that_is_not_rare_at_that_chemical_potential_eV": null}, "structure": {"cell": {"a": 5.605}, "sites": [["Er", "4a", 0, 0, 0], ["P", "4b", 0.5, 0.5, 0.5]], "relaxed_in": "r²SCAN", "starting_structure": "a calculated one from the Materials Project"}, "ground_state": {"method": "r²SCAN", "program": "our DFT code", "energy_above_hull_meV_per_atom": 0, "magnetic_order_without_4f_moments": "none"}, "notes_on_the_results": {"notes": ["With a lone vacancy of Er, a check fails. It seems to shift the Fermi level of so small a supercell, which can make its energy far too high. So any figure below for the binding energy is only as calculated, and doesn't count as a value.", "Its heat of solution on P is −0.73 eV, counted from Si (space group Fd-3m), so dissolving it gives off heat. That is for the growth of the host that favours the solute most, with a chemical potential, counted from the element at 0 K, of −3.72 eV for P, in equilibrium with elemental Er. The heat would be 2.27 eV on Er, in the growth that favours each. So those differences needn't be site preferences. The Si prefers the site of P to that of Er by 6.69 eV where the host is grown poorest in P, and the site of Er to that of P by 0.69 eV where it is poorest in Er. At saturation the heat on P is 1.05 eV, with chemical potentials, counted from the elements at 0 K, of −1.33 eV for Si and −3.27 eV for P, in equilibrium with solid ErSi from the Materials Project. The higher the heat at saturation, the less dissolves.", "With the Si on P, relaxing moves the nearest atoms: 6 Er by 0.03 Å outwards. The Si stays on the site, and as nearest neighbours has 6 Er at 2.84 Å. By the cell's stress and the host's bulk modulus, each atom of Si would swell the crystal by 3.0 Å³, or 14% of a mean atom's volume. This state has no moments, and no run started with one on the solute.", "On Er the Si would change the volume by −3.0 Å³, ends 0.71 Å off the site, and has 3 P at 2.31 Å.", "Its binding energy with a vacancy of P at 3.96 Å is 0.16 eV, so they attract. There the Si, which is on P, moves 0.04 Å towards the empty site. With other neighbours it is 0.53 eV for Er at 2.80 Å. Each is counted from the solute and the vacancy in cells of their own, with every cell corrected for its strain. A lone vacancy takes −0.19 eV on P and 7.56 eV on Er, in the growth for which the heat of solution is given. A kind that takes over 0.3 eV more than the cheapest is rare, and its binding doesn't count.", "No site between the atoms was calculated. Each cell was relaxed again after the Si, or a lone vacancy's neighbour, had been pushed 0.3 Å off its place, so that no symmetry could hold it. That lowered the cell's energy by 0.10 eV for the lone Si on Er, and the results above are for that form. A lower form may still have been missed. Zero-point motion and the entropy of vibrations are left out. The 4f electrons of Er are held in the core, so their moments are left out, and their number can't change.", "The remaining notes are on the crystal's structure and ground state.", "In r²SCAN the crystal came out without moments, but a metal with much Er can have a lower state with weak 5d moments, as the element has. The crystal's height above the hull, if any, would then be slightly too high."]}, "run_times": {"this_property": ["Choice of a supercell: 4 s on 16 vCPUs (AMD EPYC).", "Our DFT code, r²SCAN single point, 3 runs (2 atoms, 15×15×15 k-mesh): 10 s each on 4 vCPUs (Intel Xeon), summing to 30 s.", "Our DFT code, r²SCAN single point, 7 runs (5×5×5 k-mesh): from 31 s (54 atoms) to 3.1 min (53 atoms) on 16 vCPUs, summing to 9.4 min.", "Our DFT code, r²SCAN relaxation in a fixed cell, 19 runs (16 k-points): from 9 s (54 atoms, 3 steps) to 98 s (53 atoms, 8 steps) on 16 vCPUs, summing to 11 min.", "Together these used 5.5 vCPU-hours.", "Its runs, timed or not, include those on the perfect crystal, but not any shared ones behind its elements' energies and its competing phases."]}}